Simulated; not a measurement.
{"formula": "CrNi12Ge3", "space_group": "P4/mmm", "property": "magnetocrystalline anisotropy and orbital moments", "method": {"name": "r²SCAN with spin–orbit coupling, in the projected form, by second variation, summed by tetrahedra", "program": "dft", "known_error": "On 20 ferromagnetic metals in our tests, given their measured structures and orders, it had the measured easy direction for 16 and the anisotropy constant within a factor of two for 10, but another order can reverse its sign. r²SCAN has no unique form for spins that can tilt. On 60 random magnets with small cells, in the DFT code but with smearing, older PAW data and coarser k-meshes, the spin–orbit part in its multicollinear form, which we trust less, differed from the projected form's by a median of 21%, and had the other sign for 6. In the projected form, second variation came within 10% of self-consistent runs for 56 of the 58 of those that had both."}, "notes": ["The anisotropy is for 0 K, and includes the dipolar energy. We haven't tested the orbital moments against measurements.", "An element's sites are numbered as they come in the structure.", "The remaining notes are on the crystal's structure and ground state.", "r²SCAN puts the magnetic metals Cr, Fe and Co too low in energy beside many of their compounds, so one that has been made can seem unstable, most of all where that element is among its competing phases.", "r²SCAN can give a metal moments that are too large, or that the real one lacks, and can choose the wrong order."], "caution": "Some of these results are doubtful; see the notes after them.", "values": {"anisotropy_constant_MJ_per_m3": -0.057, "anisotropy_energy_meV_per_magnetic_atom": -0.063, "easy_plane_at_right_angles_to": "c", "direction_is_clear_of_the_k_point_error": true, "spin_magnetisation_T": 0.12, "orbital_moments_μB": {"spins along c": {"Cr": -0.005, "Ni3": 0.005, "Ni4": 0.013}, "spins along a": {"Cr": 0.004, "Ni3": 0.005, "Ni4": 0.014}}}, "structure": {"cell": {"a": 3.532, "c": 14.103}, "sites": [["Cr", "1a", 0, 0, 0], ["Ni", "1c", 0.5, 0.5, 0], ["Ni", "1d", 0.5, 0.5, 0.5], ["Ni", "2h", 0.5, 0.5, 0.2497], ["Ni", "4i", 0, 0.5, 0.1238], ["Ni", "4i", 0, 0.5, 0.3745], ["Ge", "1b", 0, 0, 0.5], ["Ge", "2g", 0, 0, 0.2498]], "relaxed_in": "r²SCAN", "starting_structure": "a calculated one from the Alexandria database"}, "ground_state": {"method": "r²SCAN", "program": "dft", "energy_above_hull_meV_per_atom": 14, "magnetic_order": "ferromagnetic", "kind_of_order_is_decided_in_this_method": false}, "notes_on_the_results": {"notes": ["Spin–orbit coupling is added to the collinear state by second variation. In r²SCAN the spin moments within atomic spheres are Cr 2.27, Ni3 −0.05, Ni4 −0.12 μB.", "The spins lie in the plane at right angles to c. Along c they cost 0.063 meV per magnetic atom more, so K = −0.057 MJ/m³, to within about 0.018 from the k-points and how they are summed.", "In meV per magnetic atom, the energy along a less that along c is made of +0.0144 from spin–orbit coupling in second variation with smearing, −0.0402 from removing the smearing and −0.0372 from the dipolar fields between the atoms (without a sample's shape). Half the change in each element's spin–orbit energy is Cr +0.0740, Ni −0.0754, Ge +0.0141. That splits what two elements cause together equally between them, and would add up to the first part if second order were exact. The shares leave out what removing the smearing adds, so they are at best a rough guide to which element causes the anisotropy.", "Orbital moments are means over a site's atoms, projected on orthogonalised (Löwdin) atomic orbitals, in second variation, and positive where parallel to the atom's spin.", "The anisotropy field 2|K|/M would be 1.21 T, but no field, magnetic hardness or energy product is given as a value where μ₀M is under 0.2 T.", "The elements' parts nearly cancel, so second variation may be far off a self-consistent result.", "The dipolar part is summed over the spin density of the run without spin–orbit coupling. It leaves out each atom's field on itself, taking an atom to be all the points that lie nearest to it. With touching spheres as the atoms, it would be −0.0368 meV per magnetic atom, in place of −0.0372.", "In its projected form, r²SCAN sees the spin density only along the direction that is being tested, so a tilt of the spins away from that direction has no exchange field.", "The finest k-mesh has 2,904 points. The directions' energies are summed on it by tetrahedra, which have no smearing but converge more slowly with the k-mesh. The density, the spin and orbital moments and the elements' shares have a Gaussian smearing of 0.1 eV. The PAW data and the cutoff, of 528 eV, are the defaults of the DFT code.", "The remaining notes are on the crystal's structure and ground state.", "The magnetic order is undecided, since the lowest states are too close to rank with confidence."]}, "run_times": {"this_property": ["r²SCAN single point (16 atoms, 363 k-points, spin-polarised): 40 s on 8 vCPUs (Intel Xeon).", "NumPy and SciPy, dipolar sum over the spin density: 7 s on 8 vCPUs (Intel Xeon).", "r²SCAN single point with force-theorem magnetic anisotropy, continued from the converged state (16 atoms, 363 k-points, 2,904-point k-mesh for the non-self-consistent bands, spin-polarised): 6.0 min on 8 vCPUs (Intel Xeon).", "Together these used 54 vCPU-minutes."]}}